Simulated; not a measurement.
{"formula": "Ag2AlBSe4", "space_group": "I-4", "property": "point defect", "of": {"defect": "interstitial H"}, "method": {"name": "HSE06 supercell at one k-point, with the atoms held where r²SCAN left them after a search in PBEsol, and corrected for its size", "program": "VASP 6.6.1, with our DFT code for the band gap and the permittivities, and pydefect 0.10.1 for the correction", "known_error": "Hydrogen's levels were 0.09 eV from measured ones on average in eight semiconductors."}, "notes": ["Charges from +1 to −1 were calculated, in a supercell of 48 atoms whose images lie 10.6 Å apart. There, at one mean-value k-point, away from Γ, VASP relaxed eleven defect structures with PBEsol, and then, with r²SCAN, the best at each charge that the defect held. A relaxation stops, often at its first step in the second functional, once it is predicted to gain under 4 meV more in the first or 8 meV in the second, and that gain is counted. One that runs out of steps may have up to 50 meV left. The size correction (after Kumagai and Oba) uses a static permittivity of 8.7 to 9.8 by axis.", "Only its likeliest places were calculated, so a lower one may have been missed. Only the nearest neighbours are listed, so longer bonds may be left out.", "The remaining notes are on the crystal's structure and ground state.", "r²SCAN puts Cu's and Ag's filled d levels too high, so such a compound's gap is typically 0.6 to 1.1 eV too narrow, and can close."], "structure": {"cell": {"a": 5.87, "c": 10.145}, "sites": [["Ag", "2a", 0, 0, 0], ["Ag", "2c", 0, 0.5, 0.25], ["Al", "2b", 0, 0, 0.5], ["B", "2d", 0, 0.5, 0.75], ["Se", "8g", 0.191, 0.2773, 0.635]], "relaxed_in": "r²SCAN", "starting_structure": "a calculated one from the Alexandria database"}, "values": {"host_band_gap_eV": 2.36, "stable_charges": [1, -1], "transition_levels": [{"charges": "+1/-1", "above_valence_band_eV": 0.97, "below_conduction_band_eV": 1.39}]}, "ground_state": {"method": "r²SCAN", "program": "our DFT code", "energy_above_hull_meV_per_atom": 37, "magnetic_order": "none"}, "notes_on_the_results": {"notes": ["VASP then ran HSE06 on four of the defect's structures and on the perfect cell, with the atoms held. Those are the states that were stable in r²SCAN or might become so, and the hybrid hasn't tested any other charge. The valence-band top is the perfect cell's highest level, moved by r²SCAN's step from its k-point to the true top, and the gap of 2.4 eV is HSE06's by our DFT code.", "As the Fermi level rises through the gap, the defect's charge goes from +1 to −1. (+1/−1) lies 0.97 eV above the valence-band top and 1.39 eV below the conduction-band bottom. It takes more than one electron at once (negative U), and there the charge 0 lies 0.45 eV higher.", "Counting from the valence-band top, the study from r²SCAN's energies, in the same gap, has (+1/−1) at 0.89 eV.", "At a charge of +1, it has 1 Se at 1.52 Å. At a charge of −1, it has 1 B at 1.19 Å, and one B atom has moved 1.2 Å towards it."]}, "run_times": {"this_property": ["Our DFT code, r²SCAN single point (8 atoms, 4×4×4 k-mesh): 5 s on 4 vCPUs (AMD EPYC 9R45).", "Our DFT code, HSE06 single point with band energies (8 atoms, 4×4×4 k-mesh, bands at 1 k-point): 47 s on 16 vCPUs (AMD EPYC).", "Our DFT code, r²SCAN single point with band energies (8 atoms, 5×5×5 k-mesh, bands at 4 k-points): 10 s on 4 vCPUs (AMD EPYC).", "Our DFT code, r²SCAN DFPT Γ-point phonons, permittivity and Born charges with their ground state (8 atoms, 5×5×5 k-mesh, further k-points of its own for the field's response): 48 s on 16 vCPUs (AMD EPYC).", "pydefect, finite-size charge corrections, 20 runs: 2 to 3 s each on 4 vCPUs, summing to 48 s.", "Its runs, timed or not, include those on the perfect crystal, and the semilocal search for the defect's structures."]}}